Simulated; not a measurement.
{"series": "Be at charge +2 in amorphous films", "what_changes": "the film", "about": "These values are gathered from the members' own records, and the series may have further members that aren't given here. A pair of members is compared in the methods that have both. The methods disagree on it if two put it in opposite orders, each by more than any stated margin, and it's otherwise too close to tell if one is within that margin. Signs are counted likewise. A percentage is null where the mean size is within the margin. Agreement between methods doesn't show that they're right.", "quantities": [{"quantity": "the barrier to moving 10 Å from the lowest site, in eV", "methods_and_checks": ["Plane-wave PAW DFT, at Γ, as means over one to four periodic amorphous cells. The cells were quenched by a learned potential, or built by bond switching with an assumed chemistry and annealed by one, and then relaxed by DFT. r²SCAN found the structures. The other methods are single points at its lowest sites and its one or two highest tops, and may themselves prefer others. DD-PBE0 is PBE0 with 1/ε∞ of exact exchange. The guest is one added atom, and a charge is the whole cell's. The barriers missed their check, as singly charged ions' barriers in SiO₂ and As₂Se₃ were about a quarter too low, and most other films and charges are unchecked. Cells scatter by about 20%, and barriers over 2.8 eV are usually too high, as lower chains are missed."], "members": [{"member": "amorphous AlN", "r²SCAN": 2.77, "PBEsol": 2.46, "HSE06": 2.77}, {"member": "amorphous Al₂O₃", "note": "Some have doubts on their state or path.", "PBEsol": 2.37}, {"member": "amorphous Al₂SiO₅", "note": "Some have doubts on their state or path.", "PBEsol": 2.06, "DD-PBE0": 2.48}, {"member": "amorphous Al₃O₃N", "r²SCAN": 2.64, "HSE06": 2.58, "DD-PBE0": 2.59}, {"member": "amorphous CaMgSi₂O₆", "r²SCAN": 3.07, "HSE06": 3.11, "DD-PBE0": 3.16}, {"member": "amorphous Ga₂O₃", "note": "Some have doubts on their state or path.", "r²SCAN+rVV10": 2.42}, {"member": "amorphous HfAl₂O₅", "note": "Some have doubts on their state or path.", "r²SCAN+rVV10": 3.0, "PBEsol": 2.93}, {"member": "amorphous HfO₂", "note": "Some have doubts on their state or path.", "r²SCAN": 2.81, "r²SCAN+rVV10": 2.82, "HSE06": 2.82, "DD-PBE0": 2.82}, {"member": "amorphous HfSiO₄", "r²SCAN": 2.11, "r²SCAN+rVV10": 2.11, "PBEsol": 2.05}, {"member": "amorphous Hf₂Si₂O₅N₂", "note": "Some have doubts on their state or path.", "DD-PBE0": 2.64}, {"member": "amorphous InGaZnO₄", "note": "Some have doubts on their state or path.", "r²SCAN": 2.37, "r²SCAN+rVV10": 2.37, "PBEsol": 2.17}, {"member": "amorphous In₂O₃"}, {"member": "amorphous LaAlO₃", "r²SCAN": 2.24, "DD-PBE0": 2.37}, {"member": "amorphous La₂Hf₂O₇", "r²SCAN": 3.02, "r²SCAN+rVV10": 3.04, "PBEsol": 2.82, "DD-PBE0": 3.03}, {"member": "amorphous La₂O₃", "note": "Some have doubts on their state or path. Cell 2 partly crystallised and is left out, though other metals' means in this film may include it.", "r²SCAN": 2.63, "PBEsol": 2.41, "HSE06": 2.73, "DD-PBE0": 2.73}, {"member": "amorphous La₂Si₂O₇", "r²SCAN": 2.58, "r²SCAN+rVV10": 2.57, "HSE06": 2.59}, {"member": "amorphous MgAl₂O₄", "r²SCAN": 1.85, "PBEsol": 1.89}, {"member": "amorphous MgSiO₃", "r²SCAN": 2.93, "r²SCAN+rVV10": 2.92, "PBEsol": 2.71, "HSE06": 2.92}, {"member": "amorphous Na₂Si₂O₅", "note": "Some have doubts on their state or path.", "r²SCAN": 2.74, "r²SCAN+rVV10": 2.74, "PBEsol": 2.71, "HSE06": 2.76, "DD-PBE0": 2.79}, {"member": "amorphous Nb₂O₅", "r²SCAN": 1.81, "r²SCAN+rVV10": 1.81}, {"member": "amorphous Sc₂O₃", "note": "Some have doubts on their state or path.", "r²SCAN": 2.11, "HSE06": 2.07, "DD-PBE0": 2.07}, {"member": "amorphous SnO₂", "r²SCAN": 2.12, "r²SCAN+rVV10": 2.12, "DD-PBE0": 2.12}, {"member": "amorphous SrTiO₃", "r²SCAN": 2.57, "PBEsol": 2.39, "HSE06": 2.63, "DD-PBE0": 2.64}, {"member": "amorphous Ta₂O₅", "r²SCAN": 1.8, "r²SCAN+rVV10": 1.81, "PBEsol": 1.71}, {"member": "amorphous Ta₃N₅", "note": "Some have doubts on their state or path.", "r²SCAN": 2.41, "r²SCAN+rVV10": 2.4, "PBEsol": 2.27, "DD-PBE0": 2.4}, {"member": "amorphous TeO₂", "r²SCAN": 2.48, "r²SCAN+rVV10": 2.49}, {"member": "amorphous TiO₂", "r²SCAN+rVV10": 1.82}, {"member": "amorphous TiSi₂O₆", "r²SCAN+rVV10": 2.07}, {"member": "amorphous WO₃", "note": "Some have doubts on their state or path.", "r²SCAN+rVV10": 2.57, "HSE06": 2.79, "DD-PBE0": 2.84}, {"member": "amorphous Y₂O₃", "r²SCAN": 2.59, "PBEsol": 2.37, "DD-PBE0": 2.63}, {"member": "amorphous Y₂Si₂O₇", "note": "Some have doubts on their state or path.", "r²SCAN": 2.82, "r²SCAN+rVV10": 2.81, "HSE06": 2.77, "DD-PBE0": 2.81}, {"member": "amorphous ZnSnO₃", "note": "Some have doubts on their state or path.", "r²SCAN": 1.88, "PBEsol": 1.82}, {"member": "amorphous Zn₂SiO₄", "r²SCAN+rVV10": 2.49, "PBEsol": 2.4}, {"member": "amorphous ZrO₂", "r²SCAN+rVV10": 2.05, "HSE06": 2.05}, {"member": "amorphous ZrSiO₄", "r²SCAN": 1.89, "PBEsol": 1.77, "DD-PBE0": 2.09}, {"member": "amorphous Zr₂Al₂O₇", "r²SCAN": 2.07, "r²SCAN+rVV10": 2.05, "PBEsol": 1.86, "DD-PBE0": 2.11}]}]}